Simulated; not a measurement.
{"formula": "CeTeCl", "space_group": "Pnma", "property": "surface energy and band edges", "of": {"face": "(1 0 1)", "termination": "Cl, with Ce at 0.18 Å beneath it as cut"}, "method": {"name": "r²SCAN+rVV10 on a slab", "program": "dft", "known_error": "Magnets with a gap are untested, and on ten faces of other crystals ionisation energies were on average 0.8 eV too low in r²SCAN and 0.4 eV off in HSE06, and up to 1.7 and 1.1 too low."}, "notes": ["The slab was started in the crystal's magnetic order, and no other was tried at the face.", "Its f electrons can settle in other orbitals than the crystal's, which isn't checked directly. In our tests that moved a metal's surface energy by about 0.1 J/m², and made an oxide's far too high.", "The band edges are the crystal's own, and leave out the face's states in the gap.", "The moments are sizes, for each element's outermost atoms, however deep those lie. Each is within a sphere whose radius is about 0.4 of its atom's shortest bond, so a change in that bond at the face changes the value by that alone.", "The cut breaks 11.0 Ce–Cl (3.03 to 3.06 Å) and 7.3 Ce–Te (3.32 Å) bonds per nm², for the two new faces together.", "The slab's atoms weren't shaken in DFT, so any distortion that orders the orbitals at the face may have been missed. In our tests with a U on six faces whose ions have a choice of orbitals, shaking lowered two surface energies, by 12 and 23%.", "The slab is bare and stoichiometric. A learned potential (PET-OMat) chose its cut and starting positions, from which r²SCAN+rVV10 relaxed it, with its middle held. A reconstruction may have been missed.", "The remaining notes are on the crystal's structure and ground state.", "r²SCAN leaves the 4f electron of trivalent Ce at the Fermi level, which can make an insulator a metal. A partly filled 4f shell has several states in r²SCAN, and a calculation can end in one that is up to 0.1 eV per atom above the lowest.", "With spin–orbit coupling a gap in r²SCAN+rVV10 is usually too narrow, so it needn't be nearer the real one than the gap without.", "r²SCAN+rVV10 can choose the wrong magnetic order, or give one to a crystal that really has none."], "caution": "Some of these results are doubtful; see the notes after them.", "values": {"surface_energy_J_per_m2": 0.67, "ionisation_energy_eV": 5.13, "electron_affinity_eV": 4.21, "gap_at_face_eV": 0.52, "filled_surface_states_above_valence_top_eV": 0.41, "tensile_surface_stress_averaged_over_directions_N_per_m": 1.0, "outer_atoms_move_out_from_slab_middle_A": {"Cl": 0.14}, "moment_within_spheres_of_topmost_atoms_μB": {"Ce": 1.02}, "their_moment_within_spheres_in_the_crystal_μB": {"Ce": 1.01}}, "structure": {"cell": {"a": 7.911, "b": 4.468, "c": 9.347}, "sites": [["Ce", "4c", 0.238, 0.25, 0.1316], ["Te", "4c", 0.4626, 0.25, 0.8318], ["Cl", "4c", 0.3645, 0.25, 0.4408]], "relaxed_in": "r²SCAN+rVV10", "starting_structure": "a calculated one from the Materials Project", "slab": {"atoms": 72, "thickness_A": 18.1, "surface_cell": {"a": 8.94, "b": 12.25, "gamma": 90.0}}}, "ground_state": {"method": "r²SCAN+rVV10", "program": "dft", "energy_above_hull_meV_per_atom": 0, "magnetic_order": "antiferromagnetic", "kind_of_order_is_decided_in_this_method": false}, "notes_on_the_results": {"notes": ["Those differ slightly, which adds to the error of any difference between the runs, and can by itself fail a check.", "Relaxing moves Cl atoms by up to 1.7 Å, so the values are of a face that has rearranged, and may no longer end as it was cut.", "A calculation of the band edges in HSE06 failed.", "The values leave out spin–orbit coupling, which takes the crystal's gap from 0.92 to 0.80 eV, and can move both band edges.", "Another cut of this face gives 0.72 J/m².", "The remaining notes are on the crystal's structure and ground state.", "The magnetic order is undecided, since the states that were compared may fill their orbitals differently.", "The ground state's band edges weren't searched for again with spin–orbit coupling, so its gap with that may be too wide.", "Beside the open 4f shell of trivalent Ce, the gap in r²SCAN+rVV10 usually opens at the 4f levels, and one of this size was typically a third of HSE06's in our tests."]}, "run_times": {"this_property": ["The learned potential PET-OMat, first guess at the structure, which DFT may not use (24 atoms): 9 s on 4 vCPUs (AMD EPYC).", "The learned potential PET-OMat, screening and relaxations of candidate slabs, 4 runs: from 62 s (at most 96 atoms, 1 face) to 3.4 min (at most 96 atoms, 12 faces) on 16 vCPUs, summing to 6.8 min.", "r²SCAN+rVV10 relaxation in a fixed cell, 8 runs (spin-polarised, cell with vacuum): from 2.6 min (48 atoms, 6 k-points, 6 steps) to 8.9 min (72 atoms, 9 k-points, 4 steps) on 16 vCPUs (AMD EPYC), summing to 38 min.", "r²SCAN+rVV10 single point, 12 runs (spin-polarised, cell with vacuum): from 76 s (48 atoms, 4 k-points) to 10 min (72 atoms, 16 k-points) on 16 vCPUs, summing to 48 min.", "r²SCAN+rVV10 single point, 3 runs (24 atoms, spin-polarised): from 15 min (60 k-points) to 41 min (4×4×4 k-mesh) on 16 vCPUs (AMD EPYC), summing to 79 min.", "r²SCAN+rVV10 single point (48 atoms, 12 k-points, spin-polarised, cell with vacuum): 2.2 h on 32 vCPUs (Intel Xeon).", "r²SCAN+rVV10 single point with band energies, 4 runs (72 atoms, spin-polarised, cell with vacuum): from 6.0 min (12 k-points, bands at 17 k-points) to 9.8 min (16 k-points, bands at 20 k-points) on 16 vCPUs (AMD EPYC), summing to 29 min.", "HSE06 single point, 2 runs (24 atoms, 16 k-points, spin-polarised): 24 to 30 min each on 32 vCPUs (AMD EPYC).", "PBEsol+U single point, with its SCF unconverged (24 atoms, 4 k-points, spin-polarised): 13 min on 4 vCPUs (AMD EPYC).", "PBEsol+U single point, 2 runs (24 atoms, 4 k-points, spin-polarised): 51 s to 19 min each on 4 vCPUs (AMD EPYC).", "PBEsol+U search for the lowest filling of the orbitals (24 atoms, 4 k-points, spin-polarised, light settings): 2.8 min on 4 vCPUs (AMD EPYC).", "r²SCAN+rVV10 single point with band energies, 2 runs (24 atoms, bands at 1 k-point, spin-polarised): 9.7 min (16 k-points) and 11 min (36 k-points) on 16 vCPUs (AMD EPYC).", "HSE06 single point, with its SCF unconverged, 8 runs (48 atoms, spin-polarised, cell with vacuum): from 32 min (6 k-points) to 50 min (4 k-points) on 32 vCPUs, summing to 5.5 h.", "r²SCAN+rVV10 relaxation in a fixed cell, with its SCF unconverged (48 atoms, 9 k-points, spin-polarised, cell with vacuum): 33 min on 16 vCPUs (AMD EPYC).", "r²SCAN+rVV10 relaxation in a fixed cell (48 atoms, 9 k-points, spin-polarised, cell with vacuum, 5 steps): 1.8 h on 32 vCPUs (AMD EPYC).", "r²SCAN+rVV10 single point, with its SCF unconverged (48 atoms, 12 k-points, spin-polarised, cell with vacuum): 48 min on 16 vCPUs (AMD EPYC).", "Together these used 419 vCPU-hours.", "These runs were for 5 cuts of its faces together."]}}